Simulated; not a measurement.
{"formula": "PdS2", "space_group": "Pbca", "property": "the gap and the moments in a hybrid functional", "method": {"name": "a hybrid functional, starting from the crystal as relaxed in r²SCAN", "program": "dft", "settings": {"hybrid": "PBE0"}, "run_in": "PBE0", "as_run": ["The DFT code calculated the crystal as relaxed in r²SCAN, with no atom moved, in PBE0, which has 25% exact exchange at every range, with the rest of exchange and correlation from PBE."], "in_general": "Bands and any moments are made self-consistent in the hybrid from the ground state's magnetic order, with atoms held and without spin–orbit coupling. The less a crystal screens, the more exact exchange it needs. In our tests against 125 nonmagnetic solids' measured gaps, HSE06 was mostly nearer where PBE0 gave under 5 eV, which averaged 0.5 too wide. PBE0 was nearer above. Beyond 6.5 eV both fell short. The DFT code gives the levels and the moments, and our own scripts find the band edges among them."}, "notes": ["The DFT code calculated the crystal as relaxed in r²SCAN, with no atom moved, in PBE0, which has 25% exact exchange at every range, with the rest of exchange and correlation from PBE."], "structure": {"cell": {"a": 5.48, "b": 5.568, "c": 7.89}, "sites": [["Pd", "4a", 0, 0, 0], ["S", "8c", 0.1048, 0.1106, 0.4213]], "relaxed_in": "r²SCAN", "starting_structure": "a measured one from the Crystallography Open Database"}, "values": {"band_gap_by_PBE0_in_eV": 1.88}, "notes_on_the_results": {"notes": ["Band gap (PBE0): 1.88 eV, indirect, from Γ to a point near k = (0.4, 0.46, 0). The least direct gap is 2.70 eV, at a point near k = (0.27, 0.01, 0). r²SCAN's own gap is 0.37 eV, and its least direct gap is 1.20 eV. Here k is in the reciprocal axes of the conventional cell."]}, "run_times": {"this_calculation": ["PBE0 single point (12 atoms, 64 k-points): 30 s on 16 vCPUs (AMD EPYC).", "PBE0 single point with band energies (12 atoms, 64 k-points, bands at 5 k-points): 68 s on 16 vCPUs (AMD EPYC).", "Together these used 26 vCPU-minutes."]}}